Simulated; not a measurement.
{"formula": "Y2PaMoO8", "space_group": "Cmmm", "property": "effective masses", "method": {"name": "r²SCAN without spin–orbit coupling or phonons, as the bare bands' conductivity masses, averaged over each edge's carriers at 300 K", "program": "The DFT code and BoltzTraP2 26.3.1"}, "notes": ["A carrier's mass is the harmonic mean over directions.", "The distance to the next band is the least at one k-point, among the states within 0.1 eV of the edge.", "The masses are averaged over magnetic domains.", "The moments are held in their order, which a real crystal may have lost at 300 K. Another order, even of nearly the same energy, can halve or double a heavy mass.", "Values are capped at 50 mₑ. A heavier mass is only rough, and the interpolation's noise can make it far too light.", "In reality an actinide's 5f bands are much changed by spin–orbit coupling and by correlation, which are left out, so the figures for any edge that is made of them are only a rough guide.", "The remaining notes are on the crystal's structure and ground state.", "Few compounds of Pa have been made, so a missing competing phase is likelier than usual.", "r²SCAN can choose the wrong magnetic order, or give one to a crystal that really has none."], "caution": "Some of these results are doubtful; see the notes after them.", "structure": {"cell": {"a": 6.964, "b": 7.124, "c": 6.795}, "sites": [["Y", "4k", 0, 0, 0.2565], ["Pa", "2b", 0.5, 0, 0], ["Mo", "2c", 0.5, 0, 0.5], ["O", "4g", 0.1975, 0, 0], ["O", "4h", 0.2293, 0, 0.5], ["O", "8n", 0, 0.3167, 0.2668]], "relaxed_in": "r²SCAN", "starting_structure": "a calculated one from the Alexandria database"}, "values": {"electron_mass_mₑ": 16, "electron_masses_by_direction_mₑ": {"along c": 14, "along a": 16, "along b": 19}, "electron_density_of_states_mass_mₑ": 12, "effective_density_of_conduction_states_at_300_K_per_cm3": 1e+21, "distance_to_the_next_conduction_band_of_its_spin_eV": 0.0, "hole_mass_mₑ": 3.9, "hole_masses_by_direction_mₑ": {"along c": 1.6, "along b": 7.5, "along a": "over 50"}, "hole_density_of_states_mass_mₑ": 7.5, "effective_density_of_valence_states_at_300_K_per_cm3": 5.1e+20, "distance_to_the_next_valence_band_of_its_spin_eV": 1.94}, "ground_state": {"method": "r²SCAN", "program": "dft", "energy_above_hull_meV_per_atom": 147, "magnetic_order": "antiferromagnetic"}, "notes_on_the_results": {"notes": ["Holes: 1.57 mₑ along c, 7.45 along b and 500 along a, with a harmonic mean of 3.88. Their density-of-states mass, with all bands and valleys, is 7.47 mₑ. At the edge's own wavevector, the next band of its spin lies 2.29 eV lower. Among the states within 0.1 eV of the edge, that vertical distance falls to about 1.94 eV.", "The gap of these bands, 0.91 eV, is well under HSE06's, 2.26, so their edges may be other states than the real ones, or have other shapes.", "The magnetic cell is twice as large as the crystal's primitive cell. That folds the bands, so the next band can be the same one, brought from another wavevector.", "The remaining notes are on the crystal's structure and ground state.", "Without a U, the gap in r²SCAN of a compound with moments on an open d shell can be several times too narrow."], "on_the_method": {"known_error": "We have no test on magnets or on bands as narrow as its electrons' and holes', whose masses depend strongly on the functional, and whose real carriers often hop as small polarons."}}, "run_times": {"this_property": ["r²SCAN single point with band energies, 5 runs (24 atoms, 108 k-points, spin-polarised): from 64 s (bands at 48 k-points) to 95 s (bands at 286 k-points) on 16 vCPUs (Intel Xeon), summing to 6.3 min.", "BoltzTraP2, band interpolation and Boltzmann transport (24 atoms, 10 bands, 557 irreducible k-points): 7 s on 4 vCPUs (AMD EPYC).", "Together these used 1.7 vCPU-hours."]}}